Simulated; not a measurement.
{"series": "an interstitial at one place by the interface (at atom O205) in a stack of SiO₂ on strained Si₀.₇₅Ge₀.₂₅(001), by its element", "what_changes": "its element", "about": "These values are gathered from the members' own records, and the series may have further members that aren't given here. A pair of members is compared in the methods that have both. The methods disagree on it if two put it in opposite orders, each by more than any stated margin, and it's otherwise too close to tell if one is within that margin. Signs are counted likewise. A percentage is null where the mean size is within the margin. Agreement between methods doesn't show that they're right.", "quantities": [{"quantity": "the formation energy of charge +1, in eV, with atoms exchanged with their elements and the Fermi level at the valence edge of Si₀.₇₅Ge₀.₂₅", "methods_and_checks": ["Plane-wave PAW DFT, with waves that fade out about a cutoff of 510 eV and end at 561, the one k-point (¼, ¼, ¼) and 0.01 eV of Gaussian smearing. The meta-GGA r²SCAN and the screened hybrid HSE06 each relaxed all the atoms, at a fixed lattice. Each cell is a periodic stack of 200 to 350 atoms or so, and a charge's images are corrected for in a model of layered dielectrics. Each charge has the lowest form that a search found near that site with the charge kept at the defect. Where a level lies outside the stack's gap, one of its charges is only metastable, and may lie several eV over a form that gives its carrier to the bands. A layer's band edges are calculated apart, in the same functional on a k-mesh, and lined up by the potential at its inner atoms. They are the bulk material's, and lack a thin layer's confinement, though a monolayer's are those of the lone sheet. A crystal's have r²SCAN's shift from spin–orbit coupling, which nothing else has, and a glass's lie in the tails of its bands. Against 10 measured levels of dangling bonds at Si and SiC under SiO₂, HSE06 was 0.58 eV off on average (28% of the gap). That failed our check, as it did no better between like cases than predicting no change. On Si its +1/0 levels were on average 0.31 eV too low (28%), and its 0/−1 levels 0.13 eV too high (12%). On SiC those of a C adatom over a second-layer C, which may not be the measured centre, were 2.01 eV too high (62%). Against 46 measured levels of main-group defects in bulk crystals, placed in the middle of such stacks' channels, HSE06 gave a value for 43, and was 0.13 eV off on average (7% of the gap). That missed our marks, but beat predicting no change between like cases. Against 24 measured levels of transition metals placed likewise, HSE06 was 0.18 eV off on average (13% of the gap). That passed our check. Against 9 measured levels in insulators, which are less surely assigned, HSE06 gave a value for 7, and was 0.54 eV off on average (8% of the insulator's calculated gap), mostly too low. That missed our marks, but beat predicting no change between like cases. Against 36 measured valence offsets at insulators, HSE06 was 0.73 eV off on average (36% of their size), mostly too low. That missed our marks, but beat predicting no change between like cases. HSE06's isotropic hyperfine couplings were a median of 22% from 9 measured ones. That missed our marks, but beat predicting no change between like cases. On SiO₂ on strained Si₀.₇₅Ge₀.₂₅(001): The disorder of so small a cell leaves a built-in field of about 0.5 V/nm in the film, in HSE06, which shifts its levels with depth. The alloy's order has two planes of pure Si and two of half Ge in turn, which a trend with depth will follow. The three planes beside interface 2 have no Ge."], "members": [{"member": "interstitial B, 1.0 Å into the amorphous SiO₂ from interface 2, strained Si₀.₇₅Ge₀.₂₅(001) under SiO₂ (started beside O205)", "note": "In HSE06 these atoms have left their sites in the clean stack, by up to 2.8 Å: in charge +1, 0 and −1, O205. The energies and levels of such a charge include that rearrangement. In HSE06's charge 0 and −1 the added atom has pushed one of the stack's own over 2 Å away. The place given is the added atom's, and the trap may lie several Å from it.", "HSE06": 2.4, "HISS": 2.32, "r²SCAN": 2.56}, {"member": "interstitial C, 0.8 Å into the Si₀.₇₅Ge₀.₂₅ from interface 2, strained Si₀.₇₅Ge₀.₂₅(001) under SiO₂ (started beside O205)", "note": "In HSE06's charge +1 and 0 one of the stack's own H atoms has left its bond (Si1–H111), which makes another defect. Its energy and levels include that reaction. In HSE06's charge +1 and 0 the added atom has pushed one of the stack's own over 2 Å away. The place given is the added atom's, and the trap may lie several Å from it.", "HSE06": 2.24, "HISS": 2.24, "r²SCAN": 2.23}, {"member": "interstitial Cl, 0.3 Å into the amorphous SiO₂ from interface 2, strained Si₀.₇₅Ge₀.₂₅(001) under SiO₂ (started beside O205)", "note": "In HSE06 these atoms have left their sites in the clean stack, by up to 2.7 Å: in charge +1 and 0, O205. The energies and levels of such a charge include that rearrangement. In HSE06's charge +1 and 0 the added atom has pushed one of the stack's own over 2 Å away. The place given is the added atom's, and the trap may lie several Å from it. A cell of twice the area moves HSE06's energy of charge +1 by +0.16 eV and 0 by +0.16 eV, so the values aren't converged to better than that.", "HSE06": -0.52, "HISS": -0.82, "r²SCAN": -0.52}, {"member": "interstitial Cu, 2.2 Å into the Si₀.₇₅Ge₀.₂₅ from interface 2, strained Si₀.₇₅Ge₀.₂₅(001) under SiO₂ (started beside O205)", "HSE06": 0.89, "HISS": 0.8, "r²SCAN": 1.16}, {"member": "interstitial F, 1.1 Å into the Si₀.₇₅Ge₀.₂₅ from interface 2, strained Si₀.₇₅Ge₀.₂₅(001) under SiO₂ (started beside O205)", "note": "In HSE06's charge 0 the defect's rebonding has left Si15 short of a bond, about 5 Å away and 2.1 Å into the Si₀.₇₅Ge₀.₂₅ from interface 2, strained Si₀.₇₅Ge₀.₂₅(001) under SiO₂. In charge 0 an unpaired electron is centred there. A carrier on such an atom counts as staying at the defect, but the place given and the model of the images don't follow it there. ", "HSE06": -3.04, "HISS": -3.43, "r²SCAN": -2.98}, {"member": "interstitial Fe, 2.1 Å into the Si₀.₇₅Ge₀.₂₅ from interface 2, strained Si₀.₇₅Ge₀.₂₅(001) under SiO₂ (started beside O205)", "HSE06": 1.05, "HISS": 0.68, "r²SCAN": 1.6}, {"member": "interstitial H, 1.0 Å into the amorphous SiO₂ from interface 2, strained Si₀.₇₅Ge₀.₂₅(001) under SiO₂ (started beside O205)", "note": "In charge +1 and −1 the atoms ended in different forms in HSE06 and r²SCAN, so part of their difference is one of structure. In HSE06's charge 0 the defect's rebonding has left Si9 short of a bond, about 5 Å away and 2.3 Å into the Si₀.₇₅Ge₀.₂₅ from interface 2, strained Si₀.₇₅Ge₀.₂₅(001) under SiO₂. In charge 0 an unpaired electron is centred there. A carrier on such an atom counts as staying at the defect, but the place given and the model of the images don't follow it there. ", "HSE06": 0.69, "HISS": 0.58, "r²SCAN": 0.92}, {"member": "interstitial K, 2.0 Å into the amorphous SiO₂ from interface 2, strained Si₀.₇₅Ge₀.₂₅(001) under SiO₂ (started beside O205)", "HSE06": -0.95, "HISS": -1.19, "r²SCAN": -1.03}, {"member": "interstitial N, 0.7 Å into the Si₀.₇₅Ge₀.₂₅ from interface 2, strained Si₀.₇₅Ge₀.₂₅(001) under SiO₂ (started beside O205)", "note": "In HSE06 these atoms have left their sites in the clean stack, by up to 2.2 Å: in charge +1, O154. The energies and levels of such a charge include that rearrangement. In charge +1 the atoms ended in different forms in HSE06 and r²SCAN, so part of their difference is one of structure. In HSE06's charge +1 the added atom has pushed one of the stack's own over 2 Å away. The place given is the added atom's, and the trap may lie several Å from it. A cell of twice the area moves HSE06's energy of charge −1 by +0.18 eV, so the values aren't converged to better than that.", "HSE06": -0.04, "HISS": -0.31, "r²SCAN": 0.03}, {"member": "interstitial Na, 1.8 Å into the amorphous SiO₂ from interface 2, strained Si₀.₇₅Ge₀.₂₅(001) under SiO₂ (started beside O205)", "note": "In HSE06's charge 0 and −1 the defect's rebonding has left Si7 short of a bond, about 6 Å away and 0.8 Å into the Si₀.₇₅Ge₀.₂₅ from interface 2, strained Si₀.₇₅Ge₀.₂₅(001) under SiO₂. A carrier on such an atom counts as staying at the defect, but the place given and the model of the images don't follow it there. ", "HSE06": -1.1, "HISS": -1.35, "r²SCAN": -1.07}], "agreement": {"margin": 0.05, "all methods": {"on_each_member's_sign": {"agree": 9, "disagree": 0, "too_close_to_tell": 1}, "on_each_pair's_order": {"agree": 43, "disagree": 1, "too_close_to_tell": 1}}, "HISS against HSE06": {"on_each_member's_sign": {"agree": 9, "disagree": 0, "too_close_to_tell": 1}, "on_each_pair's_order": {"agree": 44, "disagree": 1}, "mean_difference": -0.21, "mean_absolute_difference_as_percent_of_the_mean_size": 16.3, "mean_absolute_difference_in_changes_between_members_as_percent_of_their_mean_size": 8.1}, "r²SCAN against HSE06": {"on_each_member's_sign": {"agree": 9, "disagree": 0, "too_close_to_tell": 1}, "on_each_pair's_order": {"agree": 44, "disagree": 0, "too_close_to_tell": 1}, "mean_difference": 0.128, "mean_absolute_difference_as_percent_of_the_mean_size": 11.3, "mean_absolute_difference_in_changes_between_members_as_percent_of_their_mean_size": 10.5}}}, {"quantity": "the formation energy of charge 0, in eV, with atoms exchanged with their elements", "methods_and_checks": ["Plane-wave PAW DFT, with waves that fade out about a cutoff of 510 eV and end at 561, the one k-point (¼, ¼, ¼) and 0.01 eV of Gaussian smearing. The meta-GGA r²SCAN and the screened hybrid HSE06 each relaxed all the atoms, at a fixed lattice. Each cell is a periodic stack of 200 to 350 atoms or so, and a charge's images are corrected for in a model of layered dielectrics. Each charge has the lowest form that a search found near that site with the charge kept at the defect. Where a level lies outside the stack's gap, one of its charges is only metastable, and may lie several eV over a form that gives its carrier to the bands. A layer's band edges are calculated apart, in the same functional on a k-mesh, and lined up by the potential at its inner atoms. They are the bulk material's, and lack a thin layer's confinement, though a monolayer's are those of the lone sheet. A crystal's have r²SCAN's shift from spin–orbit coupling, which nothing else has, and a glass's lie in the tails of its bands. Against 10 measured levels of dangling bonds at Si and SiC under SiO₂, HSE06 was 0.58 eV off on average (28% of the gap). That failed our check, as it did no better between like cases than predicting no change. On Si its +1/0 levels were on average 0.31 eV too low (28%), and its 0/−1 levels 0.13 eV too high (12%). On SiC those of a C adatom over a second-layer C, which may not be the measured centre, were 2.01 eV too high (62%). Against 46 measured levels of main-group defects in bulk crystals, placed in the middle of such stacks' channels, HSE06 gave a value for 43, and was 0.13 eV off on average (7% of the gap). That missed our marks, but beat predicting no change between like cases. Against 24 measured levels of transition metals placed likewise, HSE06 was 0.18 eV off on average (13% of the gap). That passed our check. Against 9 measured levels in insulators, which are less surely assigned, HSE06 gave a value for 7, and was 0.54 eV off on average (8% of the insulator's calculated gap), mostly too low. That missed our marks, but beat predicting no change between like cases. Against 36 measured valence offsets at insulators, HSE06 was 0.73 eV off on average (36% of their size), mostly too low. That missed our marks, but beat predicting no change between like cases. HSE06's isotropic hyperfine couplings were a median of 22% from 9 measured ones. That missed our marks, but beat predicting no change between like cases. On SiO₂ on strained Si₀.₇₅Ge₀.₂₅(001): The disorder of so small a cell leaves a built-in field of about 0.5 V/nm in the film, in HSE06, which shifts its levels with depth. The alloy's order has two planes of pure Si and two of half Ge in turn, which a trend with depth will follow. The three planes beside interface 2 have no Ge."], "members": [{"member": "interstitial B, 1.4 Å into the amorphous SiO₂ from interface 2, strained Si₀.₇₅Ge₀.₂₅(001) under SiO₂ (started beside O205)", "note": "In HSE06 these atoms have left their sites in the clean stack, by up to 2.8 Å: in charge +1, 0 and −1, O205. The energies and levels of such a charge include that rearrangement. In HSE06's charge 0 and −1 the added atom has pushed one of the stack's own over 2 Å away. The place given is the added atom's, and the trap may lie several Å from it.", "HSE06": 2.86, "HISS": 2.94, "r²SCAN": 2.76}, {"member": "interstitial C, 0.8 Å into the Si₀.₇₅Ge₀.₂₅ from interface 2, strained Si₀.₇₅Ge₀.₂₅(001) under SiO₂ (started beside O205)", "note": "In HSE06's charge +1 and 0 one of the stack's own H atoms has left its bond (Si1–H111), which makes another defect. Its energy and levels include that reaction. In HSE06's charge +1 and 0 the added atom has pushed one of the stack's own over 2 Å away. The place given is the added atom's, and the trap may lie several Å from it.", "HSE06": 2.21, "HISS": 2.47, "r²SCAN": 2.05}, {"member": "interstitial Cl, 0.2 Å into the amorphous SiO₂ from interface 2, strained Si₀.₇₅Ge₀.₂₅(001) under SiO₂ (started beside O205)", "note": "In HSE06 these atoms have left their sites in the clean stack, by up to 2.7 Å: in charge +1 and 0, O205. The energies and levels of such a charge include that rearrangement. In HSE06's charge +1 and 0 the added atom has pushed one of the stack's own over 2 Å away. The place given is the added atom's, and the trap may lie several Å from it. A cell of twice the area moves HSE06's energy of charge +1 by +0.16 eV and 0 by +0.16 eV, so the values aren't converged to better than that.", "HSE06": 0.23, "HISS": 0.14, "r²SCAN": -0.03}, {"member": "interstitial F, 1.1 Å into the amorphous SiO₂ from interface 2, strained Si₀.₇₅Ge₀.₂₅(001) under SiO₂ (started beside O205)", "note": "In HSE06's charge 0 the defect's rebonding has left Si15 short of a bond, about 5 Å away and 2.1 Å into the Si₀.₇₅Ge₀.₂₅ from interface 2, strained Si₀.₇₅Ge₀.₂₅(001) under SiO₂. In charge 0 an unpaired electron is centred there. A carrier on such an atom counts as staying at the defect, but the place given and the model of the images don't follow it there. ", "HSE06": -2.72, "HISS": -2.93, "r²SCAN": -3.04}, {"member": "interstitial Fe, 2.3 Å into the Si₀.₇₅Ge₀.₂₅ from interface 2, strained Si₀.₇₅Ge₀.₂₅(001) under SiO₂ (started beside O205)", "HSE06": 1.84, "HISS": 1.9, "r²SCAN": 1.78}, {"member": "interstitial H, 1.0 Å into the amorphous SiO₂ from interface 2, strained Si₀.₇₅Ge₀.₂₅(001) under SiO₂ (started beside O205)", "note": "In charge +1 and −1 the atoms ended in different forms in HSE06 and r²SCAN, so part of their difference is one of structure. In HSE06's charge 0 the defect's rebonding has left Si9 short of a bond, about 5 Å away and 2.3 Å into the Si₀.₇₅Ge₀.₂₅ from interface 2, strained Si₀.₇₅Ge₀.₂₅(001) under SiO₂. In charge 0 an unpaired electron is centred there. A carrier on such an atom counts as staying at the defect, but the place given and the model of the images don't follow it there. ", "HSE06": 1.28, "HISS": 1.28, "r²SCAN": 1.14}, {"member": "interstitial N, 0.9 Å into the Si₀.₇₅Ge₀.₂₅ from interface 2, strained Si₀.₇₅Ge₀.₂₅(001) under SiO₂ (started beside O205)", "note": "In HSE06 these atoms have left their sites in the clean stack, by up to 2.2 Å: in charge +1, O154. The energies and levels of such a charge include that rearrangement. In charge +1 the atoms ended in different forms in HSE06 and r²SCAN, so part of their difference is one of structure. In HSE06's charge +1 the added atom has pushed one of the stack's own over 2 Å away. The place given is the added atom's, and the trap may lie several Å from it. A cell of twice the area moves HSE06's energy of charge −1 by +0.18 eV, so the values aren't converged to better than that.", "HSE06": 0.41, "r²SCAN": 0.15}, {"member": "interstitial Na, 1.1 Å into the amorphous SiO₂ from interface 2, strained Si₀.₇₅Ge₀.₂₅(001) under SiO₂ (started beside O205)", "note": "In HSE06's charge 0 and −1 the defect's rebonding has left Si7 short of a bond, about 6 Å away and 0.8 Å into the Si₀.₇₅Ge₀.₂₅ from interface 2, strained Si₀.₇₅Ge₀.₂₅(001) under SiO₂. A carrier on such an atom counts as staying at the defect, but the place given and the model of the images don't follow it there. ", "HSE06": 2.0, "HISS": 2.12, "r²SCAN": 1.7}, {"member": "interstitial O, 1.0 Å into the Si₀.₇₅Ge₀.₂₅ from interface 2, strained Si₀.₇₅Ge₀.₂₅(001) under SiO₂ (started beside O205)", "HSE06": -3.78, "HISS": -4.08, "r²SCAN": -3.98}]}, {"quantity": "the formation energy of charge −1, in eV, with atoms exchanged with their elements and the Fermi level at the valence edge of Si₀.₇₅Ge₀.₂₅", "methods_and_checks": ["Plane-wave PAW DFT, with waves that fade out about a cutoff of 510 eV and end at 561, the one k-point (¼, ¼, ¼) and 0.01 eV of Gaussian smearing. The meta-GGA r²SCAN and the screened hybrid HSE06 each relaxed all the atoms, at a fixed lattice. Each cell is a periodic stack of 200 to 350 atoms or so, and a charge's images are corrected for in a model of layered dielectrics. Each charge has the lowest form that a search found near that site with the charge kept at the defect. Where a level lies outside the stack's gap, one of its charges is only metastable, and may lie several eV over a form that gives its carrier to the bands. A layer's band edges are calculated apart, in the same functional on a k-mesh, and lined up by the potential at its inner atoms. They are the bulk material's, and lack a thin layer's confinement, though a monolayer's are those of the lone sheet. A crystal's have r²SCAN's shift from spin–orbit coupling, which nothing else has, and a glass's lie in the tails of its bands. Against 10 measured levels of dangling bonds at Si and SiC under SiO₂, HSE06 was 0.58 eV off on average (28% of the gap). That failed our check, as it did no better between like cases than predicting no change. On Si its +1/0 levels were on average 0.31 eV too low (28%), and its 0/−1 levels 0.13 eV too high (12%). On SiC those of a C adatom over a second-layer C, which may not be the measured centre, were 2.01 eV too high (62%). Against 46 measured levels of main-group defects in bulk crystals, placed in the middle of such stacks' channels, HSE06 gave a value for 43, and was 0.13 eV off on average (7% of the gap). That missed our marks, but beat predicting no change between like cases. Against 24 measured levels of transition metals placed likewise, HSE06 was 0.18 eV off on average (13% of the gap). That passed our check. Against 9 measured levels in insulators, which are less surely assigned, HSE06 gave a value for 7, and was 0.54 eV off on average (8% of the insulator's calculated gap), mostly too low. That missed our marks, but beat predicting no change between like cases. Against 36 measured valence offsets at insulators, HSE06 was 0.73 eV off on average (36% of their size), mostly too low. That missed our marks, but beat predicting no change between like cases. HSE06's isotropic hyperfine couplings were a median of 22% from 9 measured ones. That missed our marks, but beat predicting no change between like cases. On SiO₂ on strained Si₀.₇₅Ge₀.₂₅(001): The disorder of so small a cell leaves a built-in field of about 0.5 V/nm in the film, in HSE06, which shifts its levels with depth. The alloy's order has two planes of pure Si and two of half Ge in turn, which a trend with depth will follow. The three planes beside interface 2 have no Ge."], "members": [{"member": "interstitial B, 1.4 Å into the amorphous SiO₂ from interface 2, strained Si₀.₇₅Ge₀.₂₅(001) under SiO₂ (started beside O205)", "note": "In HSE06 these atoms have left their sites in the clean stack, by up to 2.8 Å: in charge +1, 0 and −1, O205. The energies and levels of such a charge include that rearrangement. In HSE06's charge 0 and −1 the added atom has pushed one of the stack's own over 2 Å away. The place given is the added atom's, and the trap may lie several Å from it.", "HSE06": 3.41, "HISS": 3.81, "r²SCAN": 3.08}, {"member": "interstitial C, 0.7 Å into the Si₀.₇₅Ge₀.₂₅ from interface 2, strained Si₀.₇₅Ge₀.₂₅(001) under SiO₂ (started beside O205)", "note": "In HSE06's charge +1 and 0 one of the stack's own H atoms has left its bond (Si1–H111), which makes another defect. Its energy and levels include that reaction. In HSE06's charge +1 and 0 the added atom has pushed one of the stack's own over 2 Å away. The place given is the added atom's, and the trap may lie several Å from it.", "HSE06": 3.68, "HISS": 4.05, "r²SCAN": 3.16}, {"member": "interstitial Cl, 1.2 Å into the amorphous SiO₂ from interface 2, strained Si₀.₇₅Ge₀.₂₅(001) under SiO₂ (started beside O205)", "note": "In HSE06 these atoms have left their sites in the clean stack, by up to 2.7 Å: in charge +1 and 0, O205. The energies and levels of such a charge include that rearrangement. In HSE06's charge +1 and 0 the added atom has pushed one of the stack's own over 2 Å away. The place given is the added atom's, and the trap may lie several Å from it. A cell of twice the area moves HSE06's energy of charge +1 by +0.16 eV and 0 by +0.16 eV, so the values aren't converged to better than that.", "HSE06": 0.89, "HISS": 1.07, "r²SCAN": 0.34}, {"member": "interstitial F, 0.9 Å into the amorphous SiO₂ from interface 2, strained Si₀.₇₅Ge₀.₂₅(001) under SiO₂ (started beside O205)", "note": "In HSE06's charge 0 the defect's rebonding has left Si15 short of a bond, about 5 Å away and 2.1 Å into the Si₀.₇₅Ge₀.₂₅ from interface 2, strained Si₀.₇₅Ge₀.₂₅(001) under SiO₂. In charge 0 an unpaired electron is centred there. A carrier on such an atom counts as staying at the defect, but the place given and the model of the images don't follow it there. ", "HSE06": -2.18, "HISS": -2.09, "r²SCAN": -2.69}, {"member": "interstitial Fe, 2.3 Å into the Si₀.₇₅Ge₀.₂₅ from interface 2, strained Si₀.₇₅Ge₀.₂₅(001) under SiO₂ (started beside O205)", "HSE06": 3.14, "HISS": 3.67, "r²SCAN": 2.56}, {"member": "interstitial H, 0.2 Å into the amorphous SiO₂ from interface 2, strained Si₀.₇₅Ge₀.₂₅(001) under SiO₂ (started beside O205)", "note": "In charge +1 and −1 the atoms ended in different forms in HSE06 and r²SCAN, so part of their difference is one of structure. In HSE06's charge 0 the defect's rebonding has left Si9 short of a bond, about 5 Å away and 2.3 Å into the Si₀.₇₅Ge₀.₂₅ from interface 2, strained Si₀.₇₅Ge₀.₂₅(001) under SiO₂. In charge 0 an unpaired electron is centred there. A carrier on such an atom counts as staying at the defect, but the place given and the model of the images don't follow it there. ", "HSE06": 2.02, "HISS": 2.3, "r²SCAN": 1.69}, {"member": "interstitial N, 0.9 Å into the Si₀.₇₅Ge₀.₂₅ from interface 2, strained Si₀.₇₅Ge₀.₂₅(001) under SiO₂ (started beside O205)", "note": "In HSE06 these atoms have left their sites in the clean stack, by up to 2.2 Å: in charge +1, O154. The energies and levels of such a charge include that rearrangement. In charge +1 the atoms ended in different forms in HSE06 and r²SCAN, so part of their difference is one of structure. In HSE06's charge +1 the added atom has pushed one of the stack's own over 2 Å away. The place given is the added atom's, and the trap may lie several Å from it. A cell of twice the area moves HSE06's energy of charge −1 by +0.18 eV, so the values aren't converged to better than that.", "HSE06": 0.92, "HISS": 1.04, "r²SCAN": 0.36}, {"member": "interstitial Na, 1.1 Å into the amorphous SiO₂ from interface 2, strained Si₀.₇₅Ge₀.₂₅(001) under SiO₂ (started beside O205)", "note": "In HSE06's charge 0 and −1 the defect's rebonding has left Si7 short of a bond, about 6 Å away and 0.8 Å into the Si₀.₇₅Ge₀.₂₅ from interface 2, strained Si₀.₇₅Ge₀.₂₅(001) under SiO₂. A carrier on such an atom counts as staying at the defect, but the place given and the model of the images don't follow it there. ", "HSE06": 3.08, "HISS": 3.53, "r²SCAN": 2.58}], "agreement": {"margin": 0.05, "all methods": {"on_each_member's_sign": {"agree": 8, "disagree": 0}, "on_each_pair's_order": {"agree": 26, "disagree": 0, "too_close_to_tell": 2}}, "HISS against HSE06": {"on_each_member's_sign": {"agree": 8, "disagree": 0}, "on_each_pair's_order": {"agree": 27, "disagree": 0, "too_close_to_tell": 1}, "mean_difference": 0.302, "mean_absolute_difference_as_percent_of_the_mean_size": 12.5, "mean_absolute_difference_in_changes_between_members_as_percent_of_their_mean_size": 8.9}, "r²SCAN against HSE06": {"on_each_member's_sign": {"agree": 8, "disagree": 0}, "on_each_pair's_order": {"agree": 26, "disagree": 0, "too_close_to_tell": 2}, "mean_difference": -0.485, "mean_absolute_difference_as_percent_of_the_mean_size": 20.1, "mean_absolute_difference_in_changes_between_members_as_percent_of_their_mean_size": 5.0}}}, {"quantity": "the level +1/0, in eV over the valence edge of Si₀.₇₅Ge₀.₂₅", "methods_and_checks": ["Plane-wave PAW DFT, with waves that fade out about a cutoff of 510 eV and end at 561, the one k-point (¼, ¼, ¼) and 0.01 eV of Gaussian smearing. The meta-GGA r²SCAN and the screened hybrid HSE06 each relaxed all the atoms, at a fixed lattice. Each cell is a periodic stack of 200 to 350 atoms or so, and a charge's images are corrected for in a model of layered dielectrics. Each charge has the lowest form that a search found near that site with the charge kept at the defect. Where a level lies outside the stack's gap, one of its charges is only metastable, and may lie several eV over a form that gives its carrier to the bands. A layer's band edges are calculated apart, in the same functional on a k-mesh, and lined up by the potential at its inner atoms. They are the bulk material's, and lack a thin layer's confinement, though a monolayer's are those of the lone sheet. A crystal's have r²SCAN's shift from spin–orbit coupling, which nothing else has, and a glass's lie in the tails of its bands. Against 10 measured levels of dangling bonds at Si and SiC under SiO₂, HSE06 was 0.58 eV off on average (28% of the gap). That failed our check, as it did no better between like cases than predicting no change. On Si its +1/0 levels were on average 0.31 eV too low (28%), and its 0/−1 levels 0.13 eV too high (12%). On SiC those of a C adatom over a second-layer C, which may not be the measured centre, were 2.01 eV too high (62%). Against 46 measured levels of main-group defects in bulk crystals, placed in the middle of such stacks' channels, HSE06 gave a value for 43, and was 0.13 eV off on average (7% of the gap). That missed our marks, but beat predicting no change between like cases. Against 24 measured levels of transition metals placed likewise, HSE06 was 0.18 eV off on average (13% of the gap). That passed our check. Against 9 measured levels in insulators, which are less surely assigned, HSE06 gave a value for 7, and was 0.54 eV off on average (8% of the insulator's calculated gap), mostly too low. That missed our marks, but beat predicting no change between like cases. Against 36 measured valence offsets at insulators, HSE06 was 0.73 eV off on average (36% of their size), mostly too low. That missed our marks, but beat predicting no change between like cases. HSE06's isotropic hyperfine couplings were a median of 22% from 9 measured ones. That missed our marks, but beat predicting no change between like cases. On SiO₂ on strained Si₀.₇₅Ge₀.₂₅(001): The disorder of so small a cell leaves a built-in field of about 0.5 V/nm in the film, in HSE06, which shifts its levels with depth. The alloy's order has two planes of pure Si and two of half Ge in turn, which a trend with depth will follow. The three planes beside interface 2 have no Ge."], "members": [{"member": "interstitial B, in charge +1, 1.0 Å into the amorphous SiO₂ from interface 2, strained Si₀.₇₅Ge₀.₂₅(001) under SiO₂; in charge 0, 1.4 Å into the amorphous SiO₂ from interface 2, strained Si₀.₇₅Ge₀.₂₅(001) under SiO₂ (started beside O205)", "note": "In HSE06 these atoms have left their sites in the clean stack, by up to 2.8 Å: in charge +1, 0 and −1, O205. The energies and levels of such a charge include that rearrangement. In HSE06's charge 0 and −1 the added atom has pushed one of the stack's own over 2 Å away. The place given is the added atom's, and the trap may lie several Å from it.", "r²SCAN": 0.2}, {"member": "interstitial C, in charge +1, 0.8 Å into the Si₀.₇₅Ge₀.₂₅ from interface 2, strained Si₀.₇₅Ge₀.₂₅(001) under SiO₂; in charge 0, 0.8 Å into the Si₀.₇₅Ge₀.₂₅ from interface 2, strained Si₀.₇₅Ge₀.₂₅(001) under SiO₂ (started beside O205)", "note": "In HSE06's charge +1 and 0 one of the stack's own H atoms has left its bond (Si1–H111), which makes another defect. Its energy and levels include that reaction. In HSE06's charge +1 and 0 the added atom has pushed one of the stack's own over 2 Å away. The place given is the added atom's, and the trap may lie several Å from it.", "HSE06": -0.02, "HISS": 0.23, "TASK": -0.09, "r²SCAN": -0.18}, {"member": "interstitial Cl, in charge +1, 0.3 Å into the amorphous SiO₂ from interface 2, strained Si₀.₇₅Ge₀.₂₅(001) under SiO₂; in charge 0, 0.2 Å into the amorphous SiO₂ from interface 2, strained Si₀.₇₅Ge₀.₂₅(001) under SiO₂ (started beside O205)", "note": "In HSE06 these two charges are never the lowest together. In HSE06 these atoms have left their sites in the clean stack, by up to 2.7 Å: in charge +1 and 0, O205. The energies and levels of such a charge include that rearrangement. In HSE06's charge +1 and 0 the added atom has pushed one of the stack's own over 2 Å away. The place given is the added atom's, and the trap may lie several Å from it. A cell of twice the area moves HSE06's energy of charge +1 by +0.16 eV and 0 by +0.16 eV, so the values aren't converged to better than that.", "HSE06": 0.76, "HISS": 0.96, "TASK": 0.54, "r²SCAN": 0.48}, {"member": "interstitial F, in charge +1, 1.1 Å into the Si₀.₇₅Ge₀.₂₅ from interface 2, strained Si₀.₇₅Ge₀.₂₅(001) under SiO₂; in charge 0, 1.1 Å into the amorphous SiO₂ from interface 2, strained Si₀.₇₅Ge₀.₂₅(001) under SiO₂ (started beside O205)", "note": "In HSE06's charge 0 the defect's rebonding has left Si15 short of a bond, about 5 Å away and 2.1 Å into the Si₀.₇₅Ge₀.₂₅ from interface 2, strained Si₀.₇₅Ge₀.₂₅(001) under SiO₂. In charge 0 an unpaired electron is centred there. A carrier on such an atom counts as staying at the defect, but the place given and the model of the images don't follow it there. ", "HSE06": 0.32, "HISS": 0.51, "TASK": -0.12, "r²SCAN": -0.06}, {"member": "interstitial Fe, in charge +1, 2.1 Å into the Si₀.₇₅Ge₀.₂₅ from interface 2, strained Si₀.₇₅Ge₀.₂₅(001) under SiO₂; in charge 0, 2.3 Å into the Si₀.₇₅Ge₀.₂₅ from interface 2, strained Si₀.₇₅Ge₀.₂₅(001) under SiO₂ (started beside O205)", "HSE06": 0.79, "HISS": 1.22, "TASK": 0.24, "r²SCAN": 0.18}, {"member": "interstitial H, in charge +1, 1.0 Å into the amorphous SiO₂ from interface 2, strained Si₀.₇₅Ge₀.₂₅(001) under SiO₂; in charge 0, 1.0 Å into the amorphous SiO₂ from interface 2, strained Si₀.₇₅Ge₀.₂₅(001) under SiO₂ (started beside O205)", "note": "In charge +1 and −1 the atoms ended in different forms in HSE06 and r²SCAN, so part of their difference is one of structure. In HSE06's charge 0 the defect's rebonding has left Si9 short of a bond, about 5 Å away and 2.3 Å into the Si₀.₇₅Ge₀.₂₅ from interface 2, strained Si₀.₇₅Ge₀.₂₅(001) under SiO₂. In charge 0 an unpaired electron is centred there. A carrier on such an atom counts as staying at the defect, but the place given and the model of the images don't follow it there. ", "HSE06": 0.59, "HISS": 0.71, "TASK": -0.04, "r²SCAN": 0.22}, {"member": "interstitial N, in charge +1, 0.7 Å into the Si₀.₇₅Ge₀.₂₅ from interface 2, strained Si₀.₇₅Ge₀.₂₅(001) under SiO₂; in charge 0, 0.9 Å into the Si₀.₇₅Ge₀.₂₅ from interface 2, strained Si₀.₇₅Ge₀.₂₅(001) under SiO₂ (started beside O205)", "note": "In HSE06 these atoms have left their sites in the clean stack, by up to 2.2 Å: in charge +1, O154. The energies and levels of such a charge include that rearrangement. In charge +1 the atoms ended in different forms in HSE06 and r²SCAN, so part of their difference is one of structure. In HSE06's charge +1 the added atom has pushed one of the stack's own over 2 Å away. The place given is the added atom's, and the trap may lie several Å from it. A cell of twice the area moves HSE06's energy of charge −1 by +0.18 eV, so the values aren't converged to better than that.", "HSE06": 0.45, "HISS": 0.68, "TASK": -0.07, "r²SCAN": 0.12}, {"member": "interstitial Na, in charge +1, 1.8 Å into the amorphous SiO₂ from interface 2, strained Si₀.₇₅Ge₀.₂₅(001) under SiO₂; in charge 0, 1.1 Å into the amorphous SiO₂ from interface 2, strained Si₀.₇₅Ge₀.₂₅(001) under SiO₂ (started beside O205)", "note": "In HSE06 these two charges are never the lowest together. In HSE06's charge 0 and −1 the defect's rebonding has left Si7 short of a bond, about 6 Å away and 0.8 Å into the Si₀.₇₅Ge₀.₂₅ from interface 2, strained Si₀.₇₅Ge₀.₂₅(001) under SiO₂. A carrier on such an atom counts as staying at the defect, but the place given and the model of the images don't follow it there. ", "HSE06": 3.1, "HISS": 3.47, "TASK": 3.06, "r²SCAN": 2.77}]}, {"quantity": "the level 0/−1, in eV over the valence edge of Si₀.₇₅Ge₀.₂₅", "methods_and_checks": ["Plane-wave PAW DFT, with waves that fade out about a cutoff of 510 eV and end at 561, the one k-point (¼, ¼, ¼) and 0.01 eV of Gaussian smearing. The meta-GGA r²SCAN and the screened hybrid HSE06 each relaxed all the atoms, at a fixed lattice. Each cell is a periodic stack of 200 to 350 atoms or so, and a charge's images are corrected for in a model of layered dielectrics. Each charge has the lowest form that a search found near that site with the charge kept at the defect. Where a level lies outside the stack's gap, one of its charges is only metastable, and may lie several eV over a form that gives its carrier to the bands. A layer's band edges are calculated apart, in the same functional on a k-mesh, and lined up by the potential at its inner atoms. They are the bulk material's, and lack a thin layer's confinement, though a monolayer's are those of the lone sheet. A crystal's have r²SCAN's shift from spin–orbit coupling, which nothing else has, and a glass's lie in the tails of its bands. Against 10 measured levels of dangling bonds at Si and SiC under SiO₂, HSE06 was 0.58 eV off on average (28% of the gap). That failed our check, as it did no better between like cases than predicting no change. On Si its +1/0 levels were on average 0.31 eV too low (28%), and its 0/−1 levels 0.13 eV too high (12%). On SiC those of a C adatom over a second-layer C, which may not be the measured centre, were 2.01 eV too high (62%). Against 46 measured levels of main-group defects in bulk crystals, placed in the middle of such stacks' channels, HSE06 gave a value for 43, and was 0.13 eV off on average (7% of the gap). That missed our marks, but beat predicting no change between like cases. Against 24 measured levels of transition metals placed likewise, HSE06 was 0.18 eV off on average (13% of the gap). That passed our check. Against 9 measured levels in insulators, which are less surely assigned, HSE06 gave a value for 7, and was 0.54 eV off on average (8% of the insulator's calculated gap), mostly too low. That missed our marks, but beat predicting no change between like cases. Against 36 measured valence offsets at insulators, HSE06 was 0.73 eV off on average (36% of their size), mostly too low. That missed our marks, but beat predicting no change between like cases. HSE06's isotropic hyperfine couplings were a median of 22% from 9 measured ones. That missed our marks, but beat predicting no change between like cases. On SiO₂ on strained Si₀.₇₅Ge₀.₂₅(001): The disorder of so small a cell leaves a built-in field of about 0.5 V/nm in the film, in HSE06, which shifts its levels with depth. The alloy's order has two planes of pure Si and two of half Ge in turn, which a trend with depth will follow. The three planes beside interface 2 have no Ge."], "members": [{"member": "interstitial B, in charge 0, 1.4 Å into the amorphous SiO₂ from interface 2, strained Si₀.₇₅Ge₀.₂₅(001) under SiO₂; in charge −1, 1.4 Å into the amorphous SiO₂ from interface 2, strained Si₀.₇₅Ge₀.₂₅(001) under SiO₂ (started beside O205)", "note": "In HSE06 these atoms have left their sites in the clean stack, by up to 2.8 Å: in charge +1, 0 and −1, O205. The energies and levels of such a charge include that rearrangement. In HSE06's charge 0 and −1 the added atom has pushed one of the stack's own over 2 Å away. The place given is the added atom's, and the trap may lie several Å from it.", "HSE06": 0.55, "HISS": 0.88, "TASK": 0.41, "r²SCAN": 0.33}, {"member": "interstitial C, in charge 0, 0.8 Å into the Si₀.₇₅Ge₀.₂₅ from interface 2, strained Si₀.₇₅Ge₀.₂₅(001) under SiO₂; in charge −1, 0.7 Å into the Si₀.₇₅Ge₀.₂₅ from interface 2, strained Si₀.₇₅Ge₀.₂₅(001) under SiO₂ (started beside O205)", "note": "In HSE06's charge +1 and 0 one of the stack's own H atoms has left its bond (Si1–H111), which makes another defect. Its energy and levels include that reaction. In HSE06's charge +1 and 0 the added atom has pushed one of the stack's own over 2 Å away. The place given is the added atom's, and the trap may lie several Å from it.", "HSE06": 1.47, "HISS": 1.58, "TASK": 0.97, "r²SCAN": 1.11}, {"member": "interstitial Cl, in charge 0, 0.2 Å into the amorphous SiO₂ from interface 2, strained Si₀.₇₅Ge₀.₂₅(001) under SiO₂; in charge −1, 1.2 Å into the amorphous SiO₂ from interface 2, strained Si₀.₇₅Ge₀.₂₅(001) under SiO₂ (started beside O205)", "note": "In HSE06 these two charges are never the lowest together. In HSE06 these atoms have left their sites in the clean stack, by up to 2.7 Å: in charge +1 and 0, O205. The energies and levels of such a charge include that rearrangement. In HSE06's charge +1 and 0 the added atom has pushed one of the stack's own over 2 Å away. The place given is the added atom's, and the trap may lie several Å from it. A cell of twice the area moves HSE06's energy of charge +1 by +0.16 eV and 0 by +0.16 eV, so the values aren't converged to better than that.", "HSE06": 0.66, "HISS": 0.93, "TASK": 0.38}, {"member": "interstitial F, in charge 0, 1.1 Å into the amorphous SiO₂ from interface 2, strained Si₀.₇₅Ge₀.₂₅(001) under SiO₂; in charge −1, 0.9 Å into the amorphous SiO₂ from interface 2, strained Si₀.₇₅Ge₀.₂₅(001) under SiO₂ (started beside O205)", "note": "In HSE06's charge 0 the defect's rebonding has left Si15 short of a bond, about 5 Å away and 2.1 Å into the Si₀.₇₅Ge₀.₂₅ from interface 2, strained Si₀.₇₅Ge₀.₂₅(001) under SiO₂. In charge 0 an unpaired electron is centred there. A carrier on such an atom counts as staying at the defect, but the place given and the model of the images don't follow it there. ", "HSE06": 0.54, "HISS": 0.84, "TASK": 0.33, "r²SCAN": 0.36}, {"member": "interstitial Fe, in charge 0, 2.3 Å into the Si₀.₇₅Ge₀.₂₅ from interface 2, strained Si₀.₇₅Ge₀.₂₅(001) under SiO₂; in charge −1, 2.3 Å into the Si₀.₇₅Ge₀.₂₅ from interface 2, strained Si₀.₇₅Ge₀.₂₅(001) under SiO₂ (started beside O205)", "HSE06": 1.3, "HISS": 1.77, "TASK": 0.89, "r²SCAN": 0.78}, {"member": "interstitial H, in charge 0, 1.0 Å into the amorphous SiO₂ from interface 2, strained Si₀.₇₅Ge₀.₂₅(001) under SiO₂; in charge −1, 0.2 Å into the amorphous SiO₂ from interface 2, strained Si₀.₇₅Ge₀.₂₅(001) under SiO₂ (started beside O205)", "note": "In charge +1 and −1 the atoms ended in different forms in HSE06 and r²SCAN, so part of their difference is one of structure. In HSE06's charge 0 the defect's rebonding has left Si9 short of a bond, about 5 Å away and 2.3 Å into the Si₀.₇₅Ge₀.₂₅ from interface 2, strained Si₀.₇₅Ge₀.₂₅(001) under SiO₂. In charge 0 an unpaired electron is centred there. A carrier on such an atom counts as staying at the defect, but the place given and the model of the images don't follow it there. ", "HSE06": 0.74, "HISS": 1.02, "r²SCAN": 0.55}, {"member": "interstitial N, in charge 0, 0.9 Å into the Si₀.₇₅Ge₀.₂₅ from interface 2, strained Si₀.₇₅Ge₀.₂₅(001) under SiO₂; in charge −1, 0.9 Å into the Si₀.₇₅Ge₀.₂₅ from interface 2, strained Si₀.₇₅Ge₀.₂₅(001) under SiO₂ (started beside O205)", "note": "In HSE06 these atoms have left their sites in the clean stack, by up to 2.2 Å: in charge +1, O154. The energies and levels of such a charge include that rearrangement. In charge +1 the atoms ended in different forms in HSE06 and r²SCAN, so part of their difference is one of structure. In HSE06's charge +1 the added atom has pushed one of the stack's own over 2 Å away. The place given is the added atom's, and the trap may lie several Å from it. A cell of twice the area moves HSE06's energy of charge −1 by +0.18 eV, so the values aren't converged to better than that.", "HSE06": 0.51, "HISS": 0.67, "TASK": 0.04, "r²SCAN": 0.21}, {"member": "interstitial Na, in charge 0, 1.1 Å into the amorphous SiO₂ from interface 2, strained Si₀.₇₅Ge₀.₂₅(001) under SiO₂; in charge −1, 1.1 Å into the amorphous SiO₂ from interface 2, strained Si₀.₇₅Ge₀.₂₅(001) under SiO₂ (started beside O205)", "note": "In HSE06 these two charges are never the lowest together. In HSE06's charge 0 and −1 the defect's rebonding has left Si7 short of a bond, about 6 Å away and 0.8 Å into the Si₀.₇₅Ge₀.₂₅ from interface 2, strained Si₀.₇₅Ge₀.₂₅(001) under SiO₂. A carrier on such an atom counts as staying at the defect, but the place given and the model of the images don't follow it there. ", "HSE06": 1.08, "HISS": 1.41, "TASK": 1.28, "r²SCAN": 0.88}]}, {"quantity": "the level +1/−1, in eV over the valence edge of Si₀.₇₅Ge₀.₂₅", "methods_and_checks": ["Plane-wave PAW DFT, with waves that fade out about a cutoff of 510 eV and end at 561, the one k-point (¼, ¼, ¼) and 0.01 eV of Gaussian smearing. The meta-GGA r²SCAN and the screened hybrid HSE06 each relaxed all the atoms, at a fixed lattice. Each cell is a periodic stack of 200 to 350 atoms or so, and a charge's images are corrected for in a model of layered dielectrics. Each charge has the lowest form that a search found near that site with the charge kept at the defect. Where a level lies outside the stack's gap, one of its charges is only metastable, and may lie several eV over a form that gives its carrier to the bands. A layer's band edges are calculated apart, in the same functional on a k-mesh, and lined up by the potential at its inner atoms. They are the bulk material's, and lack a thin layer's confinement, though a monolayer's are those of the lone sheet. A crystal's have r²SCAN's shift from spin–orbit coupling, which nothing else has, and a glass's lie in the tails of its bands. Against 10 measured levels of dangling bonds at Si and SiC under SiO₂, HSE06 was 0.58 eV off on average (28% of the gap). That failed our check, as it did no better between like cases than predicting no change. On Si its +1/0 levels were on average 0.31 eV too low (28%), and its 0/−1 levels 0.13 eV too high (12%). On SiC those of a C adatom over a second-layer C, which may not be the measured centre, were 2.01 eV too high (62%). Against 46 measured levels of main-group defects in bulk crystals, placed in the middle of such stacks' channels, HSE06 gave a value for 43, and was 0.13 eV off on average (7% of the gap). That missed our marks, but beat predicting no change between like cases. Against 24 measured levels of transition metals placed likewise, HSE06 was 0.18 eV off on average (13% of the gap). That passed our check. Against 9 measured levels in insulators, which are less surely assigned, HSE06 gave a value for 7, and was 0.54 eV off on average (8% of the insulator's calculated gap), mostly too low. That missed our marks, but beat predicting no change between like cases. Against 36 measured valence offsets at insulators, HSE06 was 0.73 eV off on average (36% of their size), mostly too low. That missed our marks, but beat predicting no change between like cases. HSE06's isotropic hyperfine couplings were a median of 22% from 9 measured ones. That missed our marks, but beat predicting no change between like cases. On SiO₂ on strained Si₀.₇₅Ge₀.₂₅(001): The disorder of so small a cell leaves a built-in field of about 0.5 V/nm in the film, in HSE06, which shifts its levels with depth. The alloy's order has two planes of pure Si and two of half Ge in turn, which a trend with depth will follow. The three planes beside interface 2 have no Ge."], "members": [{"member": "interstitial Cl, in charge +1, 0.3 Å into the amorphous SiO₂ from interface 2, strained Si₀.₇₅Ge₀.₂₅(001) under SiO₂; in charge −1, 1.2 Å into the amorphous SiO₂ from interface 2, strained Si₀.₇₅Ge₀.₂₅(001) under SiO₂ (started beside O205)", "note": "In HSE06 these atoms have left their sites in the clean stack, by up to 2.7 Å: in charge +1 and 0, O205. The energies and levels of such a charge include that rearrangement. In HSE06's charge +1 and 0 the added atom has pushed one of the stack's own over 2 Å away. The place given is the added atom's, and the trap may lie several Å from it. A cell of twice the area moves HSE06's energy of charge +1 by +0.16 eV and 0 by +0.16 eV, so the values aren't converged to better than that.", "HSE06": 0.71, "HISS": 0.94, "r²SCAN": 0.43}, {"member": "interstitial Na, in charge +1, 1.8 Å into the amorphous SiO₂ from interface 2, strained Si₀.₇₅Ge₀.₂₅(001) under SiO₂; in charge −1, 1.1 Å into the amorphous SiO₂ from interface 2, strained Si₀.₇₅Ge₀.₂₅(001) under SiO₂ (started beside O205)", "note": "In HSE06's charge 0 and −1 the defect's rebonding has left Si7 short of a bond, about 6 Å away and 0.8 Å into the Si₀.₇₅Ge₀.₂₅ from interface 2, strained Si₀.₇₅Ge₀.₂₅(001) under SiO₂. A carrier on such an atom counts as staying at the defect, but the place given and the model of the images don't follow it there. ", "HSE06": 2.09, "HISS": 2.44, "TASK": 2.17, "r²SCAN": 1.82}]}]}